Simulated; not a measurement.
{"formula": "Ag3Co2Cl8", "space_group": "C2/m", "property": "plasma frequency and Fermi velocity", "method": {"name": "r²SCAN+U (U = 2.3 eV on Co)", "program": "The DFT code and BoltzTraP2 26.3.1", "known_error": "In our tests on 28 metals, its plasma frequencies missed the measured ones by 13% in the median and were mostly too high, most of all in the magnets Fe and FeSn, at 1.7 and 2.6 times the measured."}, "notes": ["BoltzTraP2 interpolated the bands from 503 irreducible k-points. The sums over the Fermi surface are at 300 K, without spin–orbit coupling. The plasma frequency is Drude's, unscreened. All electrons are taken to have one mean free path λ, which isn't calculated. Correlations that make electrons heavier are left out.", "These figures depend on the U, and this method can leave a real Mott insulator metallic.", "These are the figures of the magnetic order that is given, and can change much with that order.", "The remaining notes are on the crystal's structure and ground state.", "r²SCAN+U can choose the wrong magnetic order, or give one to a crystal that really has none."], "caution": "The crystal's structure or ground state is in some doubt; see the notes after the results.", "values": {"plasma_frequency_eV": 0.96, "rms_fermi_velocity_1e5_m_per_s": 1.23, "resistivity_times_mean_free_path_1e-16_ohm_m2": 73.3, "lowest_plasma_frequency_eV": 0.82, "highest_plasma_frequency_eV": 1.14, "resistivity_times_mean_free_path_along_best_axis_1e-16_ohm_m2": 55.3, "resistivity_times_mean_free_path_along_worst_axis_1e-16_ohm_m2": 91.1, "spin_polarisation_of_current_percent": 66}, "structure": {"cell": {"a": 12.575, "b": 7.822, "c": 6.548, "beta": 107.82}, "sites": [["Ag", "2a", 0, 0, 0], ["Ag", "4h", 0, 0.2798, 0.5], ["Co", "4i", 0.3153, 0, 0.8637], ["Cl", "4i", 0.1232, 0, 0.737], ["Cl", "4i", 0.3584, 0, 0.2262], ["Cl", "8j", 0.1223, 0.2587, 0.2571]], "relaxed_in": "r²SCAN+U (U = 2.3 eV on Co)", "starting_structure": "a calculated one from the Alexandria database"}, "ground_state": {"method": "r²SCAN+U", "program": "dft", "energy_above_hull_meV_per_atom": 52, "magnetic_order": "ferromagnetic"}, "notes_on_the_results": {"notes": ["The plasma frequency is 1.14 eV at 14° from [10−1], 0.90 at 23° from [101] and 0.82 along b, with a root mean square of 0.96.", "The resistivity times λ is 55.3 × 10⁻¹⁶ Ω m² at 2° from [10−1], 84.3 along b and 91.1 at 25° from the normal to the ab plane, with a harmonic mean of 73.3.", "The mean plasma frequency is 0.88 eV for the majority spin and 0.39 eV for the minority spin, which add in squares. In these sums the two spins have 0.47 and 0.08 states per eV and atom, with root-mean-square velocities of 1.22 and 1.30 × 10⁵ m/s. With one relaxation time, the current's spin polarisation is 66%, in favour of the majority spin.", "The remaining notes are on the crystal's structure and ground state.", "The crystal comes out as a metal with its U, which suits insulators: a U favours moments, and an order of charges or orbitals that would open a gap can be missed."]}, "run_times": {"this_property": ["r²SCAN+U single point with band energies, 6 runs (13 atoms, 336 k-points, spin-polarised): from 28 s to 1.8 min (both of those: bands at 320 k-points) on 16 vCPUs, summing to 6.5 min.", "BoltzTraP2, band interpolation and Boltzmann transport, 3 runs (13 atoms, 10 bands): from 3 s (72 irreducible k-points) to 5 s (202 irreducible k-points) on 4 vCPUs (AMD EPYC), summing to 12 s.", "Together these used 1.8 vCPU-hours."]}}